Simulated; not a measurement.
{"formula": "V2Fe3Al", "space_group": "Cmmm", "property": "orbital make-up of the electronic states", "method": {"name": "r²SCAN, with Löwdin's projections of the states", "program": "our DFT code", "known_error": "In our tests on 61 crystals, our DFT code and VASP agreed within 0.05 eV on a centre and 1 point on a share nine times in ten, but another choice of orbitals often changes a share by 10 to 60% of itself, and typically moves a centre by 0.1 eV, or by 0.3 for an early metal's d and 0.7 for a metal's p."}, "notes": ["Our DFT code projects the states on free atoms' orbitals, made orthogonal by Löwdin's method, and our own script averages over energy, so counts and shares are approximate.", "A shell's centre is the mean energy of the middle 80% of its filled states, over all its element's atoms, and its marks are the means around their 10% and 90% points. Its count includes its share of the bonds, so a formally empty shell has one too.", "Energies are from the Fermi level, and states are counted down to −12 eV, or −17 for V 3d and Al 3p. A shell may have gaps between its marks, so its centre is a mean and needn't be a level. Weight in a distant band can pull a mark far out, and the centre too.", "Densities of states are of both spins, and are converged to about 5%, except beside narrow peaks and in dips. Those at the Fermi level are averaged over about 0.1 eV, so beside a steep edge they take in its tail.", "The rest of the states lies in shells that aren't named, such as most elements' outer s, or in no orbital, as between the atoms. Most metals' empty p shells aren't projected on, so their neighbours' counts and shares take in part of that weight.", "The remaining notes are on the crystal's structure and ground state.", "r²SCAN puts the magnetic metals Cr, Fe and Co too low in energy beside many of their compounds, so one that has been made can seem unstable, most of all where that element is among its competing phases.", "r²SCAN can give a metal moments that are too large, or that the real one lacks, and can choose the wrong order."], "structure": {"cell": {"a": 4.127, "b": 12.239, "c": 2.845}, "sites": [["V", "4i", 0, 0.3362, 0], ["Fe", "2c", 0.5, 0, 0.5], ["Fe", "4j", 0, 0.1728, 0.5], ["Al", "2a", 0, 0, 0]], "relaxed_in": "r²SCAN", "starting_structure": "a calculated one from the Alexandria database"}, "values": {"filled_shells": {"V 3d": {"electrons_per_atom": 3.9, "centre_eV": -2.29, "lower_mark_eV": -4.2, "upper_mark_eV": -0.7}, "Fe 3d": {"electrons_per_atom": 6.9, "centre_eV": -2.32, "lower_mark_eV": -4.1, "upper_mark_eV": -0.8}, "Al 3p": {"electrons_per_atom": 2.6, "centre_eV": -3.71, "lower_mark_eV": -6.8, "upper_mark_eV": -1.0}}, "states_at_the_fermi_level_per_eV_per_atom": 0.63, "mean_states_per_eV_per_atom_in_ranges_from_the_fermi_level": {"−1.5 to 0 eV": 1.0, "−0.3 to 0 eV": 0.63, "0 to 0.3 eV": 0.76, "0 to 1.5 eV": 0.94}, "shares_at_the_fermi_level_percent": {"Fe 3d": 50, "V 3d": 35, "Al 3p": 5, "the rest": 10}, "states_at_the_fermi_level_per_eV_per_atom_of_its_element": {"V 3d": 0.66, "Fe 3d": 0.63, "Al 3p": 0.19}}, "ground_state": {"method": "r²SCAN", "program": "our DFT code", "energy_above_hull_meV_per_atom": 86, "magnetic_order": "antiferromagnetic"}, "notes_on_the_results": {"notes": ["Within 1.5 eV of the Fermi level the density of states, per eV and atom and averaged over about 0.1 eV, is highest (1.56) at −1.35 eV. Within 1.5 eV of the Fermi level it is lowest (0.60) at −0.10 eV."]}, "run_times": {"this_property": ["Our DFT code, r²SCAN single point with density of states (12 atoms, 486 k-points, 3,468-point k-mesh for the density of states, spin-polarised): 4.2 min on 16 vCPUs (Intel Xeon)."]}}